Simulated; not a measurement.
{"series": "Guests put into the same voids of amorphous Ta₅₀Si₂₀N₃₀, in which only the guest changes", "guest": "W", "host": "amorphous Ta₅₀Si₂₀N₃₀", "what": "One extra W atom, put in turn into each cell's roomiest void and the roomiest that lies 4.5 Å or more from that, and the lowest way that was found out of the place in which it comes to rest. That can be the site of a host atom, which it has pushed away. These are single hops, often uphill or with neighbours moving too, and not a path across the film.", "method": "Plane-wave PAW DFT in our DFT code, in neutral cells at the host's own lattice, with a Gaussian smearing of 0.1 eV and no vibrational terms. r²SCAN relaxed the atoms to about 0.025 eV/Å, and ran climbing-image elastic bands to 0.06, at the one k-point (¼, ¼, ¼) and without the program's default test that a top has only one unstable direction. Its energies are single points with a search for lower electronic states, on a shifted 2×2×2 mesh, with a smooth cutoff centred on 510 eV, and are extrapolated to no smearing. PBEsol and RPBE have the same structures, scaled to the host's volume in that functional, with no relaxation or search of their own, so a very low barrier can come out negative. They start from r²SCAN's state, or for a foreign guest from V to Ni afresh, with a moment on it.", "search": "The learned potential PET-MAD-S 1.6 let the guest fall, up to six times, to any lower state that it found within 2 Å or behind a barrier under 0.3 eV. It then pulled it in up to 16 directions until it rested in a well 2 Å or more away, and relaxed up to six of those paths. r²SCAN ran up to four of the lowest. From r²SCAN's start, another learned potential then made bands to up to 32 points around the guest, and r²SCAN ran up to three of the lowest. Where r²SCAN met a lower start, both searches proposed again from there, for up to six rounds in all. r²SCAN's lowest band from the last start that moves the guest 1.8 Å or more is given, with any that ends in a well preferred.", "definitions": "The solution energy is the cell's with the guest, less the host's and that of an atom of the guest's element. Where the host relaxed to a lower state once the guest was taken out, that state is the reference (host_settled_by_eV). The barrier is the path's top over its start, and the top over the element is the sum of those two. Any settling of the glass along the path counts in its top and end. An element's reference is its crystal, relaxed in each functional: body-centred cubic W. A rate is (kT/h) exp(−barrier/kT), with that prefactor assumed, for a guest that is already at the start. It ignores the hop back, and so is no rate of diffusion. Neighbours lie within 0.45 Å of the sum of the two covalent radii. Charges and volumes are Bader's, and are null where the program warned of unstable basins at or beside the guest, and for Be, whose charges proved erratic. Moments are Hirshfeld's, and in a host that is otherwise no magnet a small one on the cell alone may be an artefact. atoms_near lists those within 3.6 Å of the guest, by their x, y and z from it in Å. band is at the one k-point, and gives each image's distance of the guest from its start in Å, and its energy in eV. Of the other bands, an unfinished one was usually stopped as too high, so its top is no saddle, and one to no well ends under 0.05 eV below its top. band's_warnings are the program's own codes. estimated_change_at_a_relaxed_volume_eV comes from the pressures and the bulk modulus, and isn't included in any value.", "lab_check": "This missed its check. It rests on three loose measurements of Cu's activation energy, with a mark of 25% on average. The last probably includes the energy of solution, and our mean top over the element is 58% under it. We found no value that we could use for amorphous Ta–N, Ta–Si–N, Ti–Si–N, W–N or a carbide. In 32 scored cases in metallic glasses the same barrier was on average 53% off, and too low in all. So these single hops' barriers and rates shouldn't be taken for those of long-range diffusion. No solution energy was checked.", "known_errors": "Sites differ, so in nitrides and carbides a case's mean solution energy has a standard error of about 0.24 eV (34% of its typical size), and its mean barrier one of 0.23 eV (18%). In other hosts those are 0.16 eV (26%) and 0.18 eV (16%). A missed path leaves a barrier too high, and a missed site leaves a solution energy too high and usually its barrier too low. A settling of the glass that no run exposed counts as binding, and leaves a solution energy too low. The later rounds of the search lowered the first round's top by over 0.1 eV in 161 of 791 voids. In 5% of hops the motion across the top is chiefly the host's, so the barrier of the guest's own step may differ. In 15 cases, a search twice as hard from another seed moved 90 solution energies by a mean of 0.24 eV (31% of their mean size): 22 down and 14 up by over 0.1 eV, and at worst by 2.0. It moved 88 barriers by a mean of 0.29 eV (22% of their mean size): 22 down and 24 up by over 0.1 eV, and at worst by 2.5. It moved those 15 cases' mean barriers by a mean of 0.16 eV (12% of their mean size). Going from the one k-point to the mesh moved 1309 barriers of voids and vacancies by a mean of 0.05 eV (5% of their mean size), and a 3×3×3 mesh then moved 16 voids' barriers by a mean of 0.02 eV (1% of their mean size). VASP's r²SCAN, on the same structures, differed from 23 barriers by a mean of 0.005 eV (0.5% of their mean size). The test of a top's order left 13 voids' barriers unchanged, 12 of them in metallic glasses. Three more, in trial cells of nitrides, gave no comparison, as the repeat found a lower start. No larger cell was tried.", "the_host": {"cells": "3 periodic cells with no surface, chosen from four or five for a low energy and no strong Bragg peak, though so small a cell can be partly ordered or demixed. Learned potentials quenched them from the melt (NEP89, under 1 GPa, at about 9, 30 and 100 K/ps), with springs to keep hot anions from pairing. The learned PET-MAD-S 1.6 annealed each briefly and kept whichever of 750 or more local disturbances, swaps of unlike atoms among them, lowered it, and r²SCAN relaxed it to about zero stress. Such a glass can still settle further, and a deposited film can be more porous, less pure or crystalline.", "atoms_in_a_cell": {"N": 33, "Si": 22, "Ta": 55}, "in_r²SCAN_without_spin": {"density_g_cm3": 12.28, "one_cell's_rough_bulk_modulus_GPa": 220, "states_at_the_Fermi_level_per_eV_and_atom": 0.37, "mean_Bader_charges_e": {"N": -1.72, "Si": -0.85, "Ta": 1.37}}}, "over_the_voids": {"solution_energy_eV": {"count": 6, "mean": {"PBEsol": 0.8, "RPBE": 0.98}, "r²SCAN's_range": [-0.12], "r²SCAN's_standard_error": 0.29, "methods'_agreement_beyond_0.05_eV": {"on_each_member's_sign": {"agree": 5, "disagree": 0, "too_close_to_tell": 1}, "on_each_pair's_order": {"agree": 12, "disagree": 3}}}, "barrier_eV": {"count": 6, "mean": {"r²SCAN": 1.64, "PBEsol": 1.61, "RPBE": 1.44}, "r²SCAN's_range": [0.66, 3.23], "r²SCAN's_standard_error": 0.42, "methods'_agreement_beyond_0.05_eV": {"on_each_member's_sign": {"agree": 6, "disagree": 0}, "on_each_pair's_order": {"agree": 13, "disagree": 1, "too_close_to_tell": 1}}}, "top_over_the_element_eV": {"count": 6, "mean": {"r²SCAN": 2.57, "PBEsol": 2.41, "RPBE": 2.41}, "r²SCAN's_range": [1.59], "r²SCAN's_standard_error": 0.3, "methods'_agreement_beyond_0.05_eV": {"on_each_member's_sign": {"agree": 6, "disagree": 0}, "on_each_pair's_order": {"agree": 12, "disagree": 1}}}}, "voids": [{"cell": 1, "solution_energy_eV": {"PBEsol": 0.85, "RPBE": 0.96}, "barrier_eV": {"r²SCAN": 0.66, "PBEsol": 0.72, "RPBE": 0.61}, "top_over_the_element_eV": {"r²SCAN": 1.59, "PBEsol": 1.57, "RPBE": 1.56}, "end_over_start_eV": {"r²SCAN": -0.51, "PBEsol": -0.35, "RPBE": -0.41}, "log10_of_the_hop's_rate_per_s": {"100 °C": {"r²SCAN": 4.0, "PBEsol": 3.2, "RPBE": 4.7, "spread": 1.5}, "400 °C": {"r²SCAN": 8.2, "PBEsol": 7.8, "RPBE": 8.6, "spread": 0.8}}, "in_r²SCAN": {"start's_distance_from_the_void_Å": 0.4, "at_the_start": {"neighbours": {"N": {"count": 2, "shortest_Å": 2.35, "mean_Å": 2.37}, "Si": {"count": 4, "shortest_Å": 2.49, "mean_Å": 2.62}, "Ta": {"count": 6, "shortest_Å": 2.61, "mean_Å": 2.96}}, "charge_e": 0.15, "volume_Å³": 16.4, "moment_μB": 0.0, "atoms_near": "N -1.64 1.47 -0.81; N 0.97 1.81 -1.22; Si 1.11 0.74 2.10; Si -0.54 -1.30 -2.07; Si -1.62 -1.91 0.27; Ta 2.11 -0.10 -1.54; Ta -0.29 2.66 0.48; Ta -1.73 0.00 2.33; Si 2.49 -1.50 0.50; Ta 0.59 -1.99 2.19; Ta -0.47 1.26 -2.76; N -1.80 2.08 1.87; Ta -2.98 0.09 -1.77"}, "host_atoms_displaced_over_1_Å_at_the_start": {}, "rise_in_the_cell's_pressure_on_insertion_GPa": 1.92, "estimated_change_at_a_relaxed_volume_eV": {"solution_energy": -0.07, "barrier": 0.02}, "at_the_top": {"neighbours": {"Si": {"count": 5, "shortest_Å": 2.35, "mean_Å": 2.59}, "Ta": {"count": 5, "shortest_Å": 2.74, "mean_Å": 3.13}}, "charge_e": -0.08, "volume_Å³": 19.1, "moment_μB": 0.0, "atoms_near": "Si -0.59 0.71 -2.17; Si -1.54 -0.99 1.62; Si 1.34 -2.09 -0.41; Si 2.62 -0.04 0.63; Ta 0.84 -0.54 2.55; Ta 1.84 1.71 -1.22; Si 1.23 2.02 1.79; Ta -1.51 1.51 2.36; Si -2.10 -2.47 -0.09; Ta 1.12 -0.98 -2.99; Si 0.22 -2.96 1.96; Ta -2.43 -1.17 -2.37"}, "moving_most_across_the_top": "the guest", "at_the_end": {"neighbours": {"Si": {"count": 6, "shortest_Å": 2.34, "mean_Å": 2.52}, "Ta": {"count": 5, "shortest_Å": 2.87, "mean_Å": 3.14}}, "charge_e": -0.18, "volume_Å³": 18.4, "moment_μB": 0.0}, "jump_Å": 2.34, "neighbours_left_behind": 7, "other_atoms_that_moved_over_1_Å": ["Si 1.4"], "band": [[0.0, 0.0], [0.3, 0.25], [0.6, 0.51], [1.1, 0.78], [1.3, 0.81], [1.6], [2.1, 0.46], [2.3, -0.03], [2.3, -0.32]], "other_bands'_tops_eV": ["0.99", "1.20 (unfinished)", "1.77 (unfinished)", "3.00 (unfinished)"], "moved_with_spin": false, "rise_in_the_cell's_pressure_from_start_to_top_GPa": -0.28}}, {"cell": 1, "solution_energy_eV": {"r²SCAN": 0.8, "PBEsol": 0.74, "RPBE": 0.86}, "barrier_eV": {"r²SCAN": 1.42, "PBEsol": 1.29, "RPBE": 1.28}, "top_over_the_element_eV": {"r²SCAN": 2.22, "PBEsol": 2.02, "RPBE": 2.13}, "end_over_start_eV": {"r²SCAN": -0.26, "PBEsol": -0.3, "RPBE": -0.31}, "log10_of_the_hop's_rate_per_s": {"100 °C": {"r²SCAN": -6.3, "PBEsol": -4.5, "RPBE": -4.3, "spread": 2.0}, "400 °C": {"r²SCAN": 2.5, "PBEsol": 3.5, "RPBE": 3.6, "spread": 1.1}}, "in_r²SCAN": {"start's_distance_from_the_void_Å": 0.3, "at_the_start": {"neighbours": {"N": {"count": 2, "shortest_Å": 2.19, "mean_Å": 2.2}, "Si": {"count": 3, "shortest_Å": 2.47, "mean_Å": 2.61}, "Ta": {"count": 8, "shortest_Å": 2.66, "mean_Å": 2.93}}, "charge_e": 0.1, "volume_Å³": 15.7, "moment_μB": 0.0}, "host_atoms_displaced_over_1_Å_at_the_start": {"Ta": 1}, "rise_in_the_cell's_pressure_on_insertion_GPa": 1.31, "estimated_change_at_a_relaxed_volume_eV": {"solution_energy": -0.03, "barrier": 0.0}, "at_the_top": {"neighbours": {"N": {"count": 1, "shortest_Å": 2.17, "mean_Å": 2.17}, "Si": {"count": 2, "shortest_Å": 2.4, "mean_Å": 2.48}, "Ta": {"count": 7, "shortest_Å": 2.67, "mean_Å": 2.84}}, "charge_e": -0.27, "volume_Å³": 17.7, "moment_μB": 0.0, "atoms_near": "N -0.45 1.90 0.93; Si 0.15 -1.69 -1.70; Si 2.32 -0.99 0.41; Ta -0.95 -2.25 1.08; Ta 0.08 0.38 2.65; Ta 2.00 0.50 -1.82; Ta 1.63 2.16 0.56; Ta -0.63 2.29 -1.52; Ta -2.49 1.38 1.06; Ta -1.53 0.01 -2.73; N -2.57 1.37 -1.14; N 0.45 1.11 -3.02; N -0.44 -1.70 2.91"}, "moving_most_across_the_top": "the guest", "at_the_end": {"neighbours": {"Si": {"count": 5, "shortest_Å": 2.53, "mean_Å": 2.68}, "Ta": {"count": 8, "shortest_Å": 2.66, "mean_Å": 3.17}}, "charge_e": -0.01, "volume_Å³": 18.8, "moment_μB": 0.0}, "jump_Å": 3.16, "neighbours_left_behind": 7, "other_atoms_that_moved_over_1_Å": ["Si 3.0", "Si 1.8"], "band": [[0.0, 0.0], [0.0, 0.27], [0.8, 1.35], [1.5, 0.83], [1.9, 1.19], [2.5, 0.58], [3.2, -0.29]], "other_bands'_tops_eV": ["1.95", "1.95", "2.19 (unfinished)", "2.27 (unfinished)", "5.17 (unfinished)"], "moved_with_spin": false, "rise_in_the_cell's_pressure_from_start_to_top_GPa": -0.06}}, {"cell": 2, "doubts": ["Some of these results are doubtful; see the notes after them."], "solution_energy_eV": {"r²SCAN": -0.12, "PBEsol": -0.42, "RPBE": -0.04}, "barrier_eV": {"r²SCAN": 3.23, "PBEsol": 3.07, "RPBE": 2.93}, "top_over_the_element_eV": {"r²SCAN": 3.11, "PBEsol": 2.65, "RPBE": 2.88}, "end_over_start_eV": {"r²SCAN": 3.13, "PBEsol": 2.99, "RPBE": 2.84}, "log10_of_the_hop's_rate_per_s": {"100 °C": {"r²SCAN": -30.7, "PBEsol": -28.6, "RPBE": -26.7, "spread": 4.0}, "400 °C": {"r²SCAN": -11.0, "PBEsol": -9.8, "RPBE": -8.8, "spread": 2.2}}, "host_settled_by_eV": {"r²SCAN": 0.48}, "in_r²SCAN": {"start's_distance_from_the_void_Å": 0.6, "at_the_start": {"neighbours": {"N": {"count": 2, "shortest_Å": 2.14, "mean_Å": 2.16}, "Si": {"count": 3, "shortest_Å": 2.42, "mean_Å": 2.7}, "Ta": {"count": 8, "shortest_Å": 2.71, "mean_Å": 2.96}}, "charge_e": 0.14, "volume_Å³": 16.4, "moment_μB": 0.0}, "host_atoms_displaced_over_1_Å_at_the_start": {"N": 4, "Ta": 2}, "rise_in_the_cell's_pressure_on_insertion_GPa": 1.11, "estimated_change_at_a_relaxed_volume_eV": {"solution_energy": -0.03, "barrier": -0.06}, "at_the_top": {"neighbours": {"N": {"count": 3, "shortest_Å": 1.98, "mean_Å": 2.24}, "Si": {"count": 1, "shortest_Å": 2.53, "mean_Å": 2.53}, "Ta": {"count": 8, "shortest_Å": 2.64, "mean_Å": 3.07}}, "charge_e": 0.56, "volume_Å³": 17.2, "moment_μB": 0.0}, "moving_most_across_the_top": "the guest", "at_the_end": {"neighbours": {"N": {"count": 3, "shortest_Å": 2.01, "mean_Å": 2.15}, "Si": {"count": 1, "shortest_Å": 2.46, "mean_Å": 2.46}, "Ta": {"count": 8, "shortest_Å": 2.63, "mean_Å": 3.06}}, "charge_e": 0.59, "volume_Å³": 16.7, "moment_μB": 0.0}, "jump_Å": 2.74, "neighbours_left_behind": 8, "other_atoms_that_moved_over_1_Å": ["Ta 2.1"], "band": [[0.0, 0.0], [0.4, 1.64], [0.6, 2.49], [0.8, 2.18], [0.7, 2.05], [0.8, 2.39], [1.4, 3.18], [1.9, 3.02], [2.6, 3.35], [2.7, 3.28]], "other_bands'_tops_eV": ["3.71", "3.78", "3.91 (unfinished)", "4.15 (unfinished)", "4.26 (unfinished)", "4.71 (unfinished)"], "moved_with_spin": false, "rise_in_the_cell's_pressure_from_start_to_top_GPa": 0.86}, "notes_on_the_results": {"doubts": ["The host settled by 0.5 eV around this guest, so its cell is no longer quite the one that other guests met."]}}, {"cell": 2, "barrier_eV": {"PBEsol": 1.37, "RPBE": 1.21}, "end_over_start_eV": {"RPBE": -0.17}, "log10_of_the_hop's_rate_per_s": {"100 °C": {"r²SCAN": -5.8, "PBEsol": -5.7, "RPBE": -3.4, "spread": 2.4}, "400 °C": {"r²SCAN": 2.8, "PBEsol": 2.9, "RPBE": 4.1, "spread": 1.3}}, "host_settled_by_eV": {"r²SCAN": 0.08}, "in_r²SCAN": {"start's_distance_from_the_void_Å": 0.5, "at_the_start": {"neighbours": {"N": {"count": 4, "shortest_Å": 2.05, "mean_Å": 2.17}, "Si": {"count": 2, "shortest_Å": 2.5, "mean_Å": 2.66}, "Ta": {"count": 9, "shortest_Å": 2.6, "mean_Å": 2.98}}, "charge_e": 0.77, "volume_Å³": 13.6, "moment_μB": 0.0}, "host_atoms_displaced_over_1_Å_at_the_start": {"Si": 1}, "rise_in_the_cell's_pressure_on_insertion_GPa": 1.71, "estimated_change_at_a_relaxed_volume_eV": {"solution_energy": -0.11, "barrier": -0.07}, "at_the_top": {"neighbours": {"N": {"count": 2, "shortest_Å": 2.09, "mean_Å": 2.15}, "Si": {"count": 2, "shortest_Å": 2.41, "mean_Å": 2.44}, "Ta": {"count": 9, "shortest_Å": 2.64, "mean_Å": 3.01}}, "charge_e": 0.1, "volume_Å³": 16.0, "moment_μB": 0.0, "atoms_near": "N -0.08 1.72 1.19; N 0.99 -0.72 1.83; Si -1.75 -1.64 0.21; Si -0.55 0.58 -2.33; Ta -1.02 -0.08 2.44; Ta 2.06 0.99 -1.49; Ta -1.14 2.46 -0.53; Ta 0.66 -2.64 0.87; Ta 0.61 -1.80 -2.14; N 2.60 -0.95 -1.37; Ta 2.93 -0.87 0.81; N 2.86 1.32 0.47; Ta 1.79 1.19 2.36; Ta -3.42 0.31 -0.24; Ta 1.51 3.07 0.43"}, "moving_most_across_the_top": "Si, 3.9 Å from the guest", "at_the_end": {"neighbours": {"Si": {"count": 4, "shortest_Å": 2.43, "mean_Å": 2.64}, "Ta": {"count": 7, "shortest_Å": 2.6, "mean_Å": 2.96}}, "charge_e": -0.4, "volume_Å³": 19.7, "moment_μB": 0.0}, "jump_Å": 2.67, "neighbours_left_behind": 9, "other_atoms_that_moved_over_1_Å": ["Si 2.5"], "band": [[0.0, 0.0], [0.0, 0.09], [0.6, 0.56], [0.8, 1.25], [1.0, 1.4], [1.4, 1.13], [1.5, 1.06], [2.0, 1.33], [2.4, 1.01], [2.6, 0.43], [2.7, -0.24]], "other_bands'_tops_eV": ["1.81 (unfinished)", "1.84 (unfinished)", "1.87 (unfinished)", "2.15 (unfinished)", "2.77 (unfinished)"], "moved_with_spin": false, "rise_in_the_cell's_pressure_from_start_to_top_GPa": 0.59}}, {"cell": 3, "solution_energy_eV": {"r²SCAN": 1.29, "PBEsol": 0.95, "RPBE": 1.32}, "barrier_eV": {"r²SCAN": 0.69, "PBEsol": 0.58, "RPBE": 0.51}, "top_over_the_element_eV": {"r²SCAN": 1.98, "PBEsol": 1.53, "RPBE": 1.83}, "end_over_start_eV": {"r²SCAN": -0.28, "PBEsol": -0.15, "RPBE": -0.32}, "log10_of_the_hop's_rate_per_s": {"100 °C": {"r²SCAN": 3.5, "PBEsol": 5.0, "RPBE": 6.0, "spread": 2.5}, "400 °C": {"r²SCAN": 8.0, "PBEsol": 8.8, "RPBE": 9.3, "spread": 1.3}}, "in_r²SCAN": {"start's_distance_from_the_void_Å": 0.3, "at_the_start": {"neighbours": {"N": {"count": 3, "shortest_Å": 2.07, "mean_Å": 2.1}, "Si": {"count": 2, "shortest_Å": 2.51, "mean_Å": 2.52}, "Ta": {"count": 8, "shortest_Å": 2.6, "mean_Å": 3.01}}, "charge_e": 0.52, "volume_Å³": 14.7, "moment_μB": 0.0}, "host_atoms_displaced_over_1_Å_at_the_start": {}, "rise_in_the_cell's_pressure_on_insertion_GPa": 1.42, "estimated_change_at_a_relaxed_volume_eV": {"solution_energy": -0.05, "barrier": -0.03}, "at_the_top": {"neighbours": {"N": {"count": 2, "shortest_Å": 2.09, "mean_Å": 2.11}, "Si": {"count": 2, "shortest_Å": 2.49, "mean_Å": 2.49}, "Ta": {"count": 8, "shortest_Å": 2.63, "mean_Å": 3.07}}, "charge_e": 0.49, "volume_Å³": 15.7, "moment_μB": 0.0, "atoms_near": "N -1.78 0.85 0.68; N -0.56 -1.92 0.72; Si 1.16 1.68 -1.42; Si 2.48 -0.23 -0.13; Ta 0.74 -2.28 -1.06; Ta -0.54 0.16 -2.65; Ta -1.49 2.30 -0.83; N 1.03 0.67 2.63; Ta -2.41 -1.08 1.27; Ta 0.26 -1.27 2.63; Ta -1.06 1.37 2.65; N -2.38 0.96 -2.03; Si -1.76 -2.02 -2.05; N -1.75 -0.68 3.03; Ta 2.40 -0.56 -2.59"}, "moving_most_across_the_top": "the guest", "at_the_end": {"neighbours": {"N": {"count": 2, "shortest_Å": 2.17, "mean_Å": 2.17}, "Si": {"count": 2, "shortest_Å": 2.44, "mean_Å": 2.47}, "Ta": {"count": 10, "shortest_Å": 2.72, "mean_Å": 3.12}}, "charge_e": 0.26, "volume_Å³": 16.8, "moment_μB": 0.0}, "jump_Å": 2.27, "neighbours_left_behind": 5, "other_atoms_that_moved_over_1_Å": ["Si 1.2", "Si 1.2"], "band": [[0.0, 0.0], [0.1, 0.04], [0.3, 0.09], [0.5, 0.07], [0.8, 0.2], [0.9, 0.44], [1.3, 0.62], [1.7, 0.18], [1.9, 0.02], [2.1, -0.1], [2.3, -0.37]], "other_bands'_tops_eV": ["0.62", "2.05 (unfinished)", "1.90 (unfinished)"], "moved_with_spin": false, "rise_in_the_cell's_pressure_from_start_to_top_GPa": 0.42}}, {"cell": 3, "took_the_site_of_a_host_atom": "Si", "solution_energy_eV": {"r²SCAN": 0.66, "PBEsol": 1.0, "RPBE": 0.84}, "barrier_eV": {"r²SCAN": 2.48, "PBEsol": 2.62, "RPBE": 2.09}, "top_over_the_element_eV": {"r²SCAN": 3.14, "PBEsol": 3.62, "RPBE": 2.93}, "end_over_start_eV": {"r²SCAN": 0.55, "PBEsol": 0.49, "RPBE": 0.26}, "log10_of_the_hop's_rate_per_s": {"100 °C": {"r²SCAN": -20.6, "PBEsol": -22.4, "RPBE": -15.3, "spread": 7.1}, "400 °C": {"r²SCAN": -5.4, "PBEsol": -6.4, "RPBE": -2.5, "spread": 3.9}}, "in_r²SCAN": {"start's_distance_from_the_void_Å": 2.1, "at_the_start": {"neighbours": {"N": {"count": 1, "shortest_Å": 2.15, "mean_Å": 2.15}, "Si": {"count": 3, "shortest_Å": 2.43, "mean_Å": 2.52}, "Ta": {"count": 9, "shortest_Å": 2.67, "mean_Å": 3.06}}, "charge_e": -0.19, "volume_Å³": 18.2, "moment_μB": 0.0, "atoms_near": "N 2.13 -0.29 0.12; Si -0.22 -0.95 2.22; Si -1.73 1.82 -0.21; Si -2.08 -0.25 -1.56; Ta -0.02 1.40 -2.27; Ta 1.53 -2.37 0.69; Ta -0.33 -2.02 -2.12; Ta 2.00 0.20 2.23; Ta 2.25 1.98 -0.45; Ta -2.45 -1.65 0.78; Ta 2.31 -0.84 -1.88; Ta -2.03 0.94 2.19; N -1.33 2.79 1.30; N 1.55 -2.76 -1.45; N 2.13 1.18 -2.55; N 2.29 2.20 1.61"}, "host_atoms_displaced_over_1_Å_at_the_start": {"Si": 2}, "rise_in_the_cell's_pressure_on_insertion_GPa": 2.52, "estimated_change_at_a_relaxed_volume_eV": {"solution_energy": -0.14, "barrier": -0.34}, "at_the_top": {"neighbours": {"N": {"count": 2, "shortest_Å": 2.14, "mean_Å": 2.14}, "Si": {"count": 3, "shortest_Å": 2.52, "mean_Å": 2.7}, "Ta": {"count": 7, "shortest_Å": 2.63, "mean_Å": 2.86}}, "charge_e": 0.25, "volume_Å³": 16.3, "moment_μB": 0.0}, "moving_most_across_the_top": "Si, 2.8 Å from the guest", "at_the_end": {"neighbours": {"N": {"count": 2, "shortest_Å": 2.11, "mean_Å": 2.12}, "Si": {"count": 3, "shortest_Å": 2.48, "mean_Å": 2.56}, "Ta": {"count": 7, "shortest_Å": 2.6, "mean_Å": 2.83}}, "charge_e": 0.08, "volume_Å³": 15.4, "moment_μB": 0.0}, "jump_Å": 2.23, "neighbours_left_behind": 6, "other_atoms_that_moved_over_1_Å": ["Si 2.0", "Si 1.7"], "band": [[0.0, 0.0], [0.2, 0.71], [0.3, 0.84], [0.3, 0.59], [0.6, 1.13], [1.4, 1.95], [2.0, 2.36], [2.1, 0.78], [2.1, 0.13], [2.1, 0.25], [2.2, 0.52]], "band's_warnings": ["neb_end_point"], "other_bands'_tops_eV": ["3.11", "5.71", "3.54 (unfinished)"], "proposed_paths_that_gave_no_band": 1, "moved_with_spin": false, "rise_in_the_cell's_pressure_from_start_to_top_GPa": 2.17}}], "run_times": ["a search for paths on the learned potential PET-MAD-S 1.6 (111 atoms): 5,030 s on 16 vCPUs (AMD EPYC).", "r²SCAN relaxations and elastic bands in our DFT code, for a guest in a void, 18 runs (111 atoms): 28 to 139 s each on one H200.", "searches for saddles and their ends with a learned potential, and not DFT, 8 runs (111 atoms): 74 to 189 s each on one shared H100.", "a search for paths on the learned potential PET-MAD-S 1.6, 4 runs (111 atoms): 1,179 to 3,084 s each on 4 vCPUs (AMD EPYC, Intel Xeon).", "searches for lower electronic states, and single points in r²SCAN, PBEsol and RPBE, in our DFT code, 11 runs (110 to 111 atoms): 37 to 109 s each on one H200.", "r²SCAN relaxation of an element's crystal in our DFT code (1 atoms): 9 s on 8 vCPUs (AMD EPYC).", "PBEsol relaxation of an element's crystal in our DFT code (1 atoms): 7 s on 8 vCPUs (AMD EPYC).", "RPBE relaxation of an element's crystal in our DFT code (1 atoms): 8 s on 8 vCPUs (AMD EPYC)."]}